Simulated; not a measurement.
{"formula": "AgAu6", "space_group": "P4/mmm", "property": "plasma frequency and Fermi velocity", "method": {"name": "r²SCAN", "program": "The DFT code and BoltzTraP2 26.3.1", "known_error": "In our tests on 28 metals, its plasma frequencies missed the measured ones by 13% in the median and were mostly too high, most of all in the magnets Fe and FeSn, at 1.7 and 2.6 times the measured."}, "notes": ["BoltzTraP2 interpolated the bands from 936 irreducible k-points. The sums over the Fermi surface are at 300 K, without spin–orbit coupling. The plasma frequency is Drude's, unscreened. All electrons are taken to have one mean free path λ, which isn't calculated. Correlations that make electrons heavier are left out."], "caution": "The crystal's structure or ground state is in some doubt; see the notes after the results.", "values": {"plasma_frequency_eV": 5.82, "rms_fermi_velocity_1e5_m_per_s": 11.1, "resistivity_times_mean_free_path_1e-16_ohm_m2": 17.2, "lowest_plasma_frequency_eV": 5.61, "highest_plasma_frequency_eV": 5.92, "resistivity_times_mean_free_path_along_best_axis_1e-16_ohm_m2": 17.1, "resistivity_times_mean_free_path_along_worst_axis_1e-16_ohm_m2": 17.4}, "structure": {"cell": {"a": 4.02, "c": 8.147}, "sites": [["Ag", "1a", 0, 0, 0], ["Au", "1b", 0, 0, 0.5], ["Au", "1c", 0.5, 0.5, 0], ["Au", "4i", 0, 0.5, 0.2626]], "relaxed_in": "r²SCAN", "starting_structure": "a calculated one from the Alexandria database"}, "ground_state": {"method": "r²SCAN", "program": "dft", "energy_above_hull_meV_per_atom": 56, "magnetic_order": "none"}, "notes_on_the_results": {"notes": ["The plasma frequency is 5.92 eV in the ab plane and 5.61 along c, with a root mean square of 5.82. On their own k-mesh, these sums have 0.20 states per eV and atom at the Fermi level.", "The resistivity times λ is 17.1 × 10⁻¹⁶ Ω m² in the ab plane and 17.4 along c, with a harmonic mean of 17.2.", "The remaining notes are on the crystal's structure and ground state.", "Another structure of this formula, one from Alexandria in space group R-3, lies 27 meV per atom below the crystal."]}, "run_times": {"this_property": ["r²SCAN single point with band energies, 2 runs (7 atoms, 384 k-points): 18 s (bands at 65 k-points) and 20 s (bands at 160 k-points) on 4 vCPUs (Intel Xeon).", "r²SCAN single point with band energies, 5 runs (7 atoms, 384 k-points): from 11 s (bands at 369 k-points) to 24 s (bands at 320 k-points) on 16 vCPUs (Intel Xeon), summing to 89 s.", "BoltzTraP2, band interpolation and Boltzmann transport, 4 runs (7 atoms, 5 bands): from 8 s (65 irreducible k-points) to 14 s (936 irreducible k-points) on 4 vCPUs (AMD EPYC), summing to 46 s.", "Together these used 29 vCPU-minutes."]}}